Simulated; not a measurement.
{"guest": "Cl", "face": "Mo(100)", "about": "Cl in place of Mo, from the face inwards. That bears on whether it gathers at the face of a growing film of Mo, or is buried in it.", "method": "Plane-wave PAW DFT in VASP 6.6.1, with its usual datasets at 450 eV. rev-vdW-DF2 made the structures, from the proposals of the learned potential PET-MAD. RPBE, BEEF-vdW and r²SCAN+rVV10 are single points on those, with all lengths scaled to each one's own lattice. The face is an ideal one, in a small cell with no other defect, and energies are electronic unless they say otherwise. The slab is Mo56, 9.3 Å thick with its lowest 16 atoms held, in a cell of 0.79 nm² by 22.9 Å. Its k-mesh is 3×3 for structures and 4×4 shifted for energies, which are extrapolated from a Gaussian smearing of 0.2 eV, and have a dipole correction. The slab's runs have no spin, and each state was tested for a magnet from one start in rev-vdW-DF2. Against rev-vdW-DF2's, lengths are +0.9% in RPBE, +0.6% in BEEF-vdW, +0.0% in r²SCAN+rVV10. The guest is counted from HCl less ½ H2, in the gas, and the atom that it replaces from solid Mo.", "search": "One Mo atom was replaced in each of 4 of its planes. At each site, PET-MAD relaxed 32 starts up to 1.5 Å off the site, and DFT the lowest one or two that stayed within 2.4 Å of it and left the other atoms on theirs. Any structure in which whole planes of the film had slid was set aside, even if lower, since these values are for the unfaulted film. The guest may be lower between the atoms, on top of the face, or where a neighbour has filled the site, none of which is sought here, and nor is any barrier.", "known_errors": ["Our check against measurements, mostly quoted ones, had only lone atoms in pure metals, with no halogen and only two on a lattice site. It added the interstitials' zero-point energies. For the deepest H's energy against the enthalpy of solution in the bulk, in 14 cases (H), rev-vdW-DF2 was off by a mean 0.11 eV (24% of their mean size), and by 21% in the changes between them, which met our mark. The first figure is 42% in RPBE, 52% in BEEF-vdW and 23% in r²SCAN+rVV10. For the face's state against the deepest, beside the enthalpy of segregation, in 15 cases (C, S, Si and H), rev-vdW-DF2 was off by a mean 0.29 eV (23% of their mean size), and by 56% in the changes between them, which missed our mark. The first figure is 25% in RPBE, 25% in BEEF-vdW and 30% in r²SCAN+rVV10. Those on a lattice site were off by 0.70 eV (50%) and 0.75 eV (79%), against measurements that we had marked beforehand as weak.", "In random samples, the differences between a case's states and tops moved by a mean 0.01 eV (1% of their mean size) and at most 0.10 eV, in 174 cases, with two more k-points each way in rev-vdW-DF2. Lone atoms' formation energies then moved by a mean 0.01 eV (1% of their mean size) and at most 0.14 eV, in 171 cases. The Bader charges' grid wasn't tested.", "Our DFT code, a second code with its own datasets, differed on the energies between states and tops by a mean 0.02 eV (1% of their mean size) and at most 0.14 eV, in 122 cases, and in r²SCAN+rVV10 by a mean 0.02 eV (1% of their mean size) and at most 0.15 eV, in 122 cases. It didn't repeat the formation energies.", "On lattice sites, a larger slab moved those differences in rev-vdW-DF2 by a mean 0.11 eV (13% of their mean size) and at most 0.53 eV, in 18 cases, and the formation energies by a mean 0.09 eV (5% of their mean size) and at most 0.59 eV, in 20 cases.", "Between the atoms, a larger slab moved those differences in rev-vdW-DF2 by a mean 0.08 eV (4% of their mean size) and at most 0.37 eV, in 9 cases, and the formation energies by a mean 0.05 eV (4% of their mean size) and at most 0.20 eV, in 9 cases.", "With three times the starts, on the same potential, 1 of 119 states and 1 of 15 tops were new or over 0.05 eV lower."], "sites": [{"site_under_the_outermost_atoms_Å": 0.0, "the_guest_lies": "beside or over the vacancy, rather than in it", "formation_energy_eV": {"rev-vdW-DF2": -1.16, "RPBE": -0.6, "BEEF-vdW": -0.95, "r²SCAN+rVV10": -1.15, "range": "0.56 eV, 58% of their mean size", "signs": "agree"}, "energy_over_that_at_4.6_Å_eV": {"rev-vdW-DF2": -5.1, "RPBE": -5.29, "BEEF-vdW": -5.33, "r²SCAN+rVV10": -5.63, "range": "0.53 eV, 10% of their mean size", "signs": "agree"}, "in_rev-vdW-DF2": {"move_off_the_site_Å": 1.44, "height_over_the_clean_face's_outermost_atoms_Å": 0.7, "nearest_neighbours_Å": {"Mo": [2.48, 2.65, 2.67]}, "bader_charge_e": -0.63, "largest_move_of_a_film_atom_Å": 0.35, "it_and_its_neighbours_Å": "Cl 0.00 0.00 0.70; Mo 1.72 1.66 0.02; Mo -0.78 1.43 -1.39; Mo 1.46 -0.77 -1.39"}}, {"site_under_the_outermost_atoms_Å": 1.4, "outcome": "No minimum was found with the guest on that site. DFT's starts ended 2 with one of the film's atoms moved by over 1.5 Å."}, {"site_under_the_outermost_atoms_Å": 3.0, "the_guest_lies": "in the site", "formation_energy_eV": {"rev-vdW-DF2": 3.23, "RPBE": 4.02, "BEEF-vdW": 3.69, "r²SCAN+rVV10": 3.77, "range": "0.79 eV, 21% of their mean size", "signs": "agree"}, "energy_over_that_at_4.6_Å_eV": {"rev-vdW-DF2": -0.72, "RPBE": -0.67, "BEEF-vdW": -0.69, "r²SCAN+rVV10": -0.72, "range": "0.05 eV, 7% of their mean size", "signs": "agree"}, "in_rev-vdW-DF2": {"move_off_the_site_Å": 0.48, "height_over_the_clean_face's_outermost_atoms_Å": -3.51, "nearest_neighbours_Å": {"Mo": [2.48, 2.49, 2.49, 2.49, 2.75]}, "bader_charge_e": -0.74, "largest_move_of_a_film_atom_Å": 0.34, "it_and_its_neighbours_Å": "Cl 0.00 0.00 -3.51; Mo 0.00 -2.24 -4.59; Mo -2.24 0.00 -4.59; Mo 0.00 2.24 -4.60; Mo 2.24 0.00 -4.59; Mo 0.00 0.01 -6.26"}}, {"site_under_the_outermost_atoms_Å": 4.6, "the_guest_lies": "in the site", "formation_energy_eV": {"rev-vdW-DF2": 3.95, "RPBE": 4.69, "BEEF-vdW": 4.38, "r²SCAN+rVV10": 4.48, "range": "0.74 eV, 17% of their mean size", "signs": "agree"}, "in_rev-vdW-DF2": {"move_off_the_site_Å": 0.45, "height_over_the_clean_face's_outermost_atoms_Å": -4.14, "nearest_neighbours_Å": {"Mo": [2.45, 2.47, 2.47, 2.49, 2.86]}, "bader_charge_e": -0.74, "largest_move_of_a_film_atom_Å": 0.16, "it_and_its_neighbours_Å": "Cl 0.00 0.00 -4.14; Mo -2.20 0.00 -3.06; Mo 0.01 -2.21 -3.05; Mo 0.01 2.21 -3.05; Mo 2.24 0.00 -3.05; Mo 0.03 0.00 -1.28"}}], "doubts": ["Some of these results are doubtful; see the notes after them."], "notes_on_the_results": {"doubts": ["The state at 0.0 Å may be a magnet, as its test with spin gave no usable energy.", "The state at 0.0 Å isn't the lowest that was found. A structure with the guest over 2.4 Å from the site lies 0.72 eV lower, in rev-vdW-DF2 on the structures' mesh, and such structures weren't sought for themselves."]}, "run_times": ["rev-vdW-DF2 single points on a crystal at several volumes in VASP (1 atoms): 353 s on 16 vCPUs (AMD EPYC).", "RPBE single points on a crystal at several volumes in VASP (1 atoms): 25 s on 16 vCPUs (AMD EPYC).", "BEEF-vdW single points on a crystal at several volumes in VASP (1 atoms): 420 s on 16 vCPUs (AMD EPYC).", "r²SCAN+rVV10 single points on a crystal at several volumes in VASP (1 atoms): 94 s on 16 vCPUs (AMD EPYC).", "a search with the learned potential PET-MAD, 5 runs (56 atoms): 43 to 103 s each on 16 vCPUs (AMD EPYC, Intel Xeon).", "rev-vdW-DF2 relaxation of a slab in VASP, with the learned potential PET-MAD choosing the steps, 11 runs (56 atoms): 1,325 to 9,054 s each on 16 vCPUs (AMD EPYC, Intel Xeon).", "rev-vdW-DF2 single point on a slab in VASP, with Bader's charges by critic2, 5 runs (56 atoms): 615 to 1,481 s each on 16 vCPUs (AMD EPYC, Intel Xeon).", "RPBE, BEEF-vdW and r²SCAN+rVV10 single points on a slab in VASP, 4 runs (56 atoms): 3,378 to 4,309 s each on 16 vCPUs (AMD EPYC, Intel Xeon).", "rev-vdW-DF2 test for spin in VASP, 4 runs (56 atoms): 2,799 to 10,978 s each on 16 vCPUs (AMD EPYC, Intel Xeon).", "rev-vdW-DF2 relaxation of a molecule, and its single points in four functionals, in VASP, 2 runs (2 atoms): 132 to 182 s each on 16 vCPUs (AMD EPYC)."]}